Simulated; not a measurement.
{"formula": "LaPdSbO6", "space_group": "P-31c", "property": "surface energy and band edges", "of": {"face": "(1 0 -1 2)", "termination": "2 O, with 2 O at 0.19 Å and PdSb at 0.61 Å beneath it as cut"}, "method": {"name": "r²SCAN on a slab, with HSE06 for the band edges that are marked so", "program": "dft", "known_error": "In our tests on ten faces, ionisation energies were on average 0.4 eV off in HSE06 and 0.8 in r²SCAN, and up to 1.1 and 1.7 too low (MgO), and seven faces' affinities 0.3 and 0.4 eV off on average, and up to 0.9 and 1.2; the surface energy is untested."}, "notes": ["The band edges are the crystal's own, and leave out the face's states in the gap.", "The cut breaks 5.5 La–O (2.44 Å), 2.8 Pd–O (2.00 Å) and 2.8 Sb–O (1.99 Å) bonds per nm², for the two new faces together.", "The slab is bare and stoichiometric. A learned potential (PET-OMat) chose its cut and starting positions, from which r²SCAN relaxed it, with its middle held. A reconstruction may have been missed.", "The values leave out spin–orbit coupling.", "The remaining notes are on the crystal's structure and ground state.", "In our tests on compounds of Rh, Ir, Pd, Pt or Au with oxygen or a halogen, the gap in r²SCAN was typically 30 to 50% narrower than HSE06's, which may itself be too wide."], "values": {"surface_energy_J_per_m2": 1.16, "ionisation_energy_eV": 6.98, "electron_affinity_eV": 4.71, "ionisation_energy_hse06_eV": 7.94, "electron_affinity_hse06_eV": 4.31, "gap_at_face_eV": 0.91, "filled_surface_states_above_valence_top_eV": 0.77, "empty_surface_states_below_conduction_bottom_eV": 0.58, "tensile_surface_stress_averaged_over_directions_N_per_m": 0.9, "outer_atoms_move_out_from_slab_middle_A": {"O": 0.0}}, "structure": {"cell": {"a": 5.232, "c": 10.473}, "sites": [["La", "2b", 0, 0, 0], ["Pd", "2c", "1/3", "2/3", 0.25], ["Sb", "2d", "2/3", "1/3", 0.25], ["O", "12i", 0.0012, 0.3673, 0.6446]], "relaxed_in": "r²SCAN", "starting_structure": "a guess, made by putting other elements into another crystal's structure, and relaxing or resizing it with learned potentials", "slab": {"atoms": 90, "thickness_A": 17.1, "surface_cell": {"a": 5.23, "b": 13.85, "gamma": 90.0}}}, "ground_state": {"method": "r²SCAN", "program": "dft", "energy_above_hull_meV_per_atom": 0, "magnetic_order": "none"}, "run_times": {"this_property": ["The learned potential PET-OMat, first guess at the structure, which DFT may not use (18 atoms): 12 s on 4 vCPUs (Intel Xeon).", "The learned potential PET-OMat, screening and relaxations of candidate slabs, 3 runs (at most 128 atoms): from 80 s (1 face) to 9.7 min (13 faces) on 16 vCPUs, summing to 13 min.", "r²SCAN relaxation in a fixed cell, 6 runs (cell with vacuum): from 15 s (36 atoms, 8 k-points, 5 steps) to 3.2 min (90 atoms, 15 k-points, 8 steps) on 16 vCPUs, summing to 7.7 min.", "r²SCAN single point, 13 runs: from 14 s (54 atoms, 8 k-points, cell with vacuum) to 5.4 min (90 atoms, 66 k-points, cell with vacuum) on 16 vCPUs, summing to 16 min.", "r²SCAN single point, 3 runs (18 atoms): from 23 s (48 k-points) to 66 s (180 k-points) on 4 vCPUs (Intel Xeon), summing to 2.5 min.", "r²SCAN single point with band energies, 3 runs (bands at 22 k-points, cell with vacuum): from 43 s (72 atoms, 12 k-points) to 3.7 min (90 atoms, 18 k-points) on 16 vCPUs, summing to 8.0 min.", "r²SCAN single point with band energies, 2 runs (18 atoms, bands at 1 k-point): 11 s (32 k-points) and 12 s (48 k-points) on 4 vCPUs (Intel Xeon).", "HSE06 single point with band energies (18 atoms, 48 k-points, bands at 3 k-points): 17 s on 16 vCPUs (AMD EPYC).", "HSE06 single point, 3 runs (cell with vacuum): from 1.8 min (36 atoms, 6 k-points) to 6.0 min (54 atoms, 8 k-points) on 16 vCPUs (Intel Xeon), summing to 14 min.", "Together these used 16 vCPU-hours.", "These runs were for 4 cuts of its faces together."]}}